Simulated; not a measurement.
{"formula": "Co3CdN", "space_group": "Pm-3m", "property": "surface energy and work function", "of": {"face": "(1 1 1)", "termination": "half a plane of N, with Co3Cd at 1.10 Å beneath it as cut"}, "method": {"name": "r²SCAN on a slab", "program": "dft", "known_error": "In our r²SCAN tests on four faces of Fe and Ni, work functions were 0.25 to 1.0 eV too low, and Fe's mean surface energy matched measurement; other magnets' are untested."}, "notes": ["The slab was started in the crystal's magnetic order, and no other was tried at the face.", "The surface stress is rough: in our test on one face of a metal, it went from 0.8 to 1.9 N/m with the mesh and the thickness.", "The moments are sizes, for each element's outermost atoms, however deep those lie. Each is within a sphere whose radius is about 0.4 of its atom's shortest bond, so a change in that bond at the face changes the value by that alone.", "The cut leaves half of one plane on each side, and a face that ends in a whole plane can have very different values.", "The cut breaks 23.7 Co–Cd (2.70 Å), 23.7 Co–Co (2.70 Å) and 11.9 Co–N (1.91 Å) bonds per nm², for the two new faces together.", "The slab is bare and stoichiometric. A learned potential (PET-OMat) chose its cut and starting positions, from which r²SCAN relaxed it. A reconstruction may have been missed, and no other thickness was tried.", "The remaining notes are on the crystal's structure and ground state.", "r²SCAN can give a metal moments that are too large, or that the real one lacks, and can choose the wrong order.", "r²SCAN puts the magnetic metals Cr, Fe and Co too low in energy beside many of their compounds, so this crystal's energy above the hull may be too high."], "values": {"surface_energy_J_per_m2": 1.54, "work_function_eV": 4.9, "tensile_surface_stress_averaged_over_directions_N_per_m": 2.0, "outer_atoms_move_out_from_slab_middle_A": {"N": -0.21}, "moment_within_spheres_of_topmost_atoms_μB": {"Co": {"least": 1.35, "greatest": 1.74}}, "their_moment_within_spheres_in_the_crystal_μB": {"Co": 1.25}}, "structure": {"cell": {"a": 3.822}, "sites": [["Co", "3c", 0, 0.5, 0.5], ["Cd", "1a", 0, 0, 0], ["N", "1b", 0.5, 0.5, 0.5]], "relaxed_in": "r²SCAN", "starting_structure": "a measured one from the Crystallography Open Database", "slab": {"atoms": 50, "thickness_A": 11.0, "surface_cell": {"a": 5.4, "b": 9.36, "gamma": 90.0}}}, "ground_state": {"method": "r²SCAN", "program": "dft", "energy_above_hull_meV_per_atom": 77, "magnetic_order": "ferromagnetic"}, "notes_on_the_results": {"notes": ["Another cut of this face gives 1.52 J/m², as the mean of its two sides."]}, "run_times": {"this_property": ["The learned potential PET-OMat, first guess at the structure, which DFT may not use (5 atoms): 8 s on 4 vCPUs (AMD EPYC).", "The learned potential PET-OMat, screening and relaxations of candidate slabs, 3 runs (at most 96 atoms): from 29 s (1 face) to 2.3 min (7 faces) on 16 vCPUs (AMD EPYC), summing to 3.4 min.", "r²SCAN relaxation in a fixed cell (15 atoms, 100 k-points, spin-polarised, cell with vacuum, 6 steps): 2.4 min on 4 vCPUs (Intel Xeon 6975P-C).", "r²SCAN relaxation in a fixed cell, 4 runs (spin-polarised, cell with vacuum): from 1.8 min (40 atoms, 35 k-points, 6 steps) to 7.1 min (50 atoms, 28 k-points, 9 steps) on 16 vCPUs (Intel Xeon), summing to 13 min.", "r²SCAN single point, 7 runs (spin-polarised): from 35 s (5 atoms, 3,825 k-points) to 6.6 min (40 atoms, 80 k-points, cell with vacuum) on 4 vCPUs, summing to 20 min.", "r²SCAN single point, 3 runs (spin-polarised, cell with vacuum): from 88 s (25 atoms, 100 k-points) to 4.5 min (50 atoms, 60 k-points) on 16 vCPUs, summing to 9.2 min.", "Together these used 8.4 vCPU-hours.", "These runs were for 5 cuts of its faces together."]}}